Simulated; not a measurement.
{"formula": "K2Ge3As3", "space_group": "Pnnm", "property": "effective masses", "method": {"name": "r²SCAN+rVV10 without spin–orbit coupling or phonons, as the bare bands' conductivity masses, averaged over each edge's carriers at 300 K", "program": "The DFT code and BoltzTraP2 26.3.1", "known_error": "We have no test on bands as narrow as its holes', whose masses depend strongly on the functional, and whose real carriers often hop as small polarons, while in our tests the electrons' masses of 12 semiconductors were 8% off HSE06's."}, "notes": ["A carrier's mass is the harmonic mean over directions.", "The distance to the next band is the least at one k-point, among the states within 0.1 eV of the edge.", "Coordinates of k are in the reciprocal axes of the conventional cell.", "The remaining notes are on the crystal's structure and ground state.", "The gap in r²SCAN+rVV10 is typically 20 to 30% too narrow, by our tests."], "values": {"electron_mass_mₑ": 1.2, "electron_masses_by_direction_mₑ": {"along c": 0.62, "along a": 2.4, "along b": 2.6}, "electron_density_of_states_mass_mₑ": 2.5, "effective_density_of_conduction_states_at_300_K_per_cm3": 1e+20, "conduction_bottom_at": "near k = (0, 0, 0.45)", "distance_to_the_next_conduction_band_eV": 0.0, "hole_mass_mₑ": 3.4, "hole_masses_by_direction_mₑ": {"along c": 2.1, "along b": 4.7, "along a": 5.1}, "hole_density_of_states_mass_mₑ": 5.3, "effective_density_of_valence_states_at_300_K_per_cm3": 3e+20, "valence_top_at": "near k = (0.33, 0, 0.06)", "distance_to_the_next_valence_band_eV": 0.0}, "structure": {"cell": {"a": 13.961, "b": 16.365, "c": 3.786}, "sites": [["K", "4g", 0.0933, 0.098, 0], ["K", "4g", 0.375, 0.2172, 0], ["Ge", "4g", 0.0796, 0.4686, 0], ["Ge", "4g", 0.2157, 0.8994, 0], ["Ge", "4g", 0.3236, 0.7764, 0], ["As", "4g", 0.0711, 0.3176, 0], ["As", "4g", 0.3268, 0.0179, 0], ["As", "4g", 0.3906, 0.4193, 0]], "relaxed_in": "r²SCAN+rVV10", "starting_structure": "a measured one from the Crystallography Open Database"}, "ground_state": {"method": "r²SCAN+rVV10", "program": "dft", "energy_above_hull_meV_per_atom": 0, "magnetic_order": "none"}, "run_times": {"this_property": ["r²SCAN+rVV10 single point with band energies, 7 runs (32 atoms, 12 k-points): from 9 s (bands at 2 k-points) to 3.2 min (bands at 320 k-points) on 16 vCPUs (AMD EPYC), summing to 12 min.", "BoltzTraP2, band interpolation and Boltzmann transport (32 atoms, 12 bands, 664 irreducible k-points): 18 s on 4 vCPUs (AMD EPYC).", "Together these used 3.3 vCPU-hours."]}}